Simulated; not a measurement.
{"formula": "NbZn", "space_group": "P4/mmm", "property": "plasma frequency and Fermi velocity", "method": {"name": "r²SCAN", "program": "The DFT code and BoltzTraP2 26.3.1", "known_error": "In our tests on 28 metals, its plasma frequencies missed the measured ones by 13% in the median and were mostly too high, most of all in the magnets Fe and FeSn, at 1.7 and 2.6 times the measured."}, "notes": ["BoltzTraP2 interpolated the bands from 1305 irreducible k-points. The sums over the Fermi surface are at 300 K, without spin–orbit coupling. The plasma frequency is Drude's, unscreened. All electrons are taken to have one mean free path λ, which isn't calculated. Correlations that make electrons heavier are left out."], "values": {"plasma_frequency_eV": 5.8, "rms_fermi_velocity_1e5_m_per_s": 6.81, "resistivity_times_mean_free_path_1e-16_ohm_m2": 10.3, "lowest_plasma_frequency_eV": 3.44, "highest_plasma_frequency_eV": 6.67, "resistivity_times_mean_free_path_along_best_axis_1e-16_ohm_m2": 8.02, "resistivity_times_mean_free_path_along_worst_axis_1e-16_ohm_m2": 23.9}, "structure": {"cell": {"a": 2.833, "c": 3.955}, "sites": [["Nb", "1a", 0, 0, 0], ["Zn", "1d", 0.5, 0.5, 0.5]], "relaxed_in": "r²SCAN", "starting_structure": "a calculated one from the Alexandria database"}, "ground_state": {"method": "r²SCAN", "program": "dft", "energy_above_hull_meV_per_atom": 67, "magnetic_order": "none"}, "notes_on_the_results": {"notes": ["The plasma frequency is 6.67 eV in the ab plane and 3.44 along c, with a root mean square of 5.80. On their own k-mesh, these sums have 0.44 states per eV and atom at the Fermi level.", "The resistivity times λ is 8.02 × 10⁻¹⁶ Ω m² in the ab plane and 23.9 along c, with a harmonic mean of 10.3."]}, "run_times": {"this_property": ["r²SCAN single point with band energies, 5 runs (2 atoms, 1,372 k-points): from 6 s (bands at 320 k-points) to 10 s (bands at 531 k-points) on 4 vCPUs (AMD EPYC), summing to 39 s.", "BoltzTraP2, band interpolation and Boltzmann transport, 3 runs (2 atoms): from 9 s (3 bands, 205 irreducible k-points) to 15 s (3 bands, 1,305 irreducible k-points) on 4 vCPUs (Intel Xeon), summing to 37 s.", "Together these used 5.1 vCPU-minutes."]}}